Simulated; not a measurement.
{"formula": "Nb4ZnGe", "space_group": "P4/mcc", "property": "relaxed structure and formation energy", "method": {"name": "r²SCAN", "program": "dft", "known_error": "On alloys and other crystals with few anions or none in our tests, it missed measured formation enthalpies by 0.05 eV per atom and volumes by 1.5% on average. Its competing phases and elements may have used any of our builds. Put on one zero, their energies agreed within 0.13 meV per atom in nine of ten, but about one magnetic run in fifty ended in another state."}, "notes": ["A learned potential took the relaxation's first steps, and DFT finished it. No distortion of lower symmetry was looked for, except any that an order of spins or orbitals brings, so the crystal may be unstable against one.", "The hull is built from a list of measured and predicted phases of these elements, in the same method. Most of those were relaxed by a learned potential and then loosely by DFT, which in a few left the potential's cell as it was.", "In our tests the cohesive energies of 22 transition metals missed by 0.4 eV per atom on average, and a compound carries its elements' errors in proportion.", "The states at the Fermi level are averaged over about 0.1 eV.", "The formation energy is relative to bcc Nb, hcp Zn and diamond Ge.", "Our list of phases has no other structure of this formula, so none was compared."], "values": {"formation_energy_eV_per_atom": -0.245, "energy_above_hull_meV_per_atom": 74, "cohesive_energy_eV_per_atom": 5.42, "band_gap_eV": 0.0, "states_at_fermi_level_per_eV_per_atom": 0.58, "unenhanced_sommerfeld_coefficient_mJ_per_K2_per_mol_of_atoms": 1.37, "density_g_per_cm3": 8.36, "volume_Å3_per_atom": 16.86, "magnetic_order": "none", "dimensions_of_bonding": 3, "is_polar": false, "nearest_neighbours_Å": {"Ge–Ge": 2.6, "Zn–Zn": 2.6, "Nb–Zn": 2.69}, "neighbours": {"Nb": "2 Zn at 2.69 Å, 2 Ge at 2.69 Å and 11 Nb at 2.75 to 3.34 Å", "Zn": "2 Zn at 2.60 Å and 8 Nb at 2.69 Å", "Ge": "2 Ge at 2.60 Å and 8 Nb at 2.69 Å"}, "lowest_mixture_of_other_formulas": [{"formula": "Nb2Ge", "space_group": "Pnma", "share_of_atoms": 0.5, "formation_energy_eV_per_atom": -0.511, "structure_is_from": "Alexandria"}, {"formula": "Nb6Zn7", "space_group": "R-3m", "share_of_atoms": 0.309, "formation_energy_eV_per_atom": -0.204, "structure_is_from": "the Materials Project"}, {"formula": "Nb", "share_of_atoms": 0.191}], "energy_above_that_mixture_meV_per_atom": 74}, "structure": {"cell": {"a": 6.242, "c": 5.193}, "sites": [["Nb", "8m", 0.1555, 0.3437, 0], ["Zn", "2a", 0, 0, 0.25], ["Ge", "2c", 0.5, 0.5, 0.25]], "relaxed_in": "r²SCAN", "before_relaxation": {"source": "a calculated one from the Alexandria database", "space_group": "P4/mcc", "cell": {"a": 6.277, "c": 5.229}, "sites": [["Nb", "8m", 0.1556, 0.3447, 0], ["Zn", "2a", 0, 0, 0.25], ["Ge", "2c", 0.5, 0.5, 0.25]]}}, "notes_on_the_results": {"notes": ["No lower state came from starting with parallel or opposed spins."]}, "run_times": {"relaxation_and_ground_state": ["The learned potential PET-MAD, first guess at the structure, which DFT may not use (12 atoms): 10 s on 4 vCPUs (AMD EPYC).", "r²SCAN single point, 10 runs (12 atoms): from 10 s to 39 s (both of those: 160 k-points, spin-polarised, light settings) on 4 vCPUs (AMD EPYC), summing to 3.1 min.", "r²SCAN single point, 2 runs (24 atoms, 80 k-points, spin-polarised, light settings): 10 to 11 s each on 16 vCPUs (AMD EPYC).", "r²SCAN relaxation, 2 runs (12 atoms): 9 s (180 k-points, 5 steps) and 13 s (432 k-points, 3 steps) on 16 vCPUs (AMD EPYC).", "r²SCAN single point with band energies (12 atoms, 250 k-points, bands at 126 k-points): 10 s on 16 vCPUs (AMD EPYC).", "Together these used 27 vCPU-minutes."]}}